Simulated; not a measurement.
{"formula": "Sr2NiSbO6", "space_group": "I4/m", "property": "relaxed structure and formation energy", "method": {"name": "r²SCAN+U (U = 2.4 eV on Ni)", "program": "dft", "known_error": "On oxides and halides with a U in our tests, it missed measured formation enthalpies by 0.03 eV per atom and volumes by 1% on average. Its competing phases and elements may have used any of our builds. Put on one zero, their energies agreed within 0.13 meV per atom in nine of ten, but about one magnetic run in fifty ended in another state."}, "notes": ["A learned potential took the relaxation's first steps, and DFT finished it. No distortion of lower symmetry was looked for, except any that an order of spins or orbitals brings, so the crystal may be unstable against one.", "The values with spin–orbit coupling rest on a further run, with no atom moved and the spins started along c. All the others leave it out.", "The hull is built from a list of measured and predicted phases of these elements, in the same method. Most of those were relaxed by a learned potential and then loosely by DFT, which in a few left the potential's cell as it was.", "The energies of the metals with a U, and of O₂, F₂ and Cl₂, each have a shift that is fitted to measured formation enthalpies.", "A label such as O1 counts that element's sites, in the structure's order.", "The formation energy is relative to fcc Sr (ferromagnetic in r²SCAN, unlike the real metal; the moments lower that metal by about 8 meV per Sr atom), Ni's fitted energy, rhombohedral Sb and O₂'s fitted energy.", "Our list of phases has no other structure of this formula, so none was compared.", "In our tests on oxides, the gap in r²SCAN with a U missed measured ones by 0.5 eV on average, and was about as often too wide as too narrow.", "r²SCAN+U can choose the wrong magnetic order, or give one to a crystal that really has none."], "caution": "Some of these results are doubtful; see the notes after them.", "structure": {"cell": {"a": 5.434, "c": 8.236}, "sites": [["Sr", "4d", 0, 0.5, 0.25], ["Ni", "2a", 0, 0, 0], ["Sb", "2b", 0, 0, 0.5], ["O", "4e", 0, 0, 0.2621], ["O", "8h", 0.1995, 0.2904, 0]], "relaxed_in": "r²SCAN+U (U = 2.4 eV on Ni)", "before_relaxation": {"source": "a calculated one from the Alexandria database", "space_group": "I4/m", "cell": {"a": 5.643, "c": 8.117}, "sites": [["Sr", "4d", 0, 0.5, 0.25], ["Ni", "2a", 0, 0, 0], ["Sb", "2b", 0, 0, 0.5], ["O", "4e", 0, 0, 0.2538], ["O", "8h", 0.2117, 0.2952, 0]]}}, "values": {"formation_energy_eV_per_atom": -2.207, "energy_above_hull_meV_per_atom": 37, "band_gap_eV": 0.34, "gap_is_direct": false, "least_direct_gap_eV": 0.79, "density_g_per_cm3": 6.17, "volume_Å3_per_atom": 12.16, "magnetic_order": "ferromagnetic", "kind_of_order_is_decided_in_this_method": true, "net_moment_μB_per_formula_unit": 1.0, "formation_energy_with_spin_orbit_eV_per_atom": -2.203, "band_gap_with_spin_orbit_eV": 0.34, "dimensions_of_bonding": 3, "is_polar": false, "nearest_neighbours_Å": {"Ni–O": 1.91, "Sb–O": 1.96, "Sr–O": 2.59}, "neighbours": {"Sr": "12 O (4 at 2.59, 4 at 2.72 and 4 at 3.07 Å) [distorted SrO₁₂ cuboctahedron]", "Ni": "6 O (4 at 1.91 and 2 at 2.16 Å) [NiO₆ octahedron, uneven bonds]", "Sb": "6 O (2 at 1.96 and 4 at 1.99 Å) [SbO₆ octahedron]", "O1": "1 Sb at 1.96 Å, 1 Ni at 2.16 Å (Sb–O–Ni 180°) and 4 Sr at 2.72 Å", "O2": "1 Ni at 1.91 Å, 1 Sb at 1.99 Å (Ni–O–Sb 159°) and 4 Sr (2 at 2.59 and 2 at 3.07 Å)"}, "shortest_distances_of_other_pairs_Å": {"Sr–Ni": 3.41, "Sr–Sb": 3.41, "Sr–Sr": 3.84, "Ni–Sb": 3.84}, "lowest_mixture_of_other_formulas": [{"formula": "Sr2Sb2O7", "space_group": "Imma", "share_of_atoms": 0.412, "formation_energy_eV_per_atom": -2.429, "structure_is_from": "the Materials Project"}, {"formula": "SrNiO3", "space_group": "Pnma", "share_of_atoms": 0.25, "formation_energy_eV_per_atom": -1.87, "structure_is_from": "our own calculations"}, {"formula": "Sr6Sb2O11", "space_group": "P1", "share_of_atoms": 0.237, "formation_energy_eV_per_atom": -2.74, "structure_is_by_analogy": true}, {"formula": "NiO", "space_group": "Fm-3m", "share_of_atoms": 0.1, "formation_energy_eV_per_atom": -1.234, "structure_is_from": "the Materials Project"}], "energy_above_that_mixture_meV_per_atom": 37}, "notes_on_the_results": {"notes": ["Through its 12 O, Sr shares faces with 6 Sr, 4 Ni and 4 Sb, and corners with 12 Sr. Through its 6 O, Ni shares faces with 8 Sr, and corners with 6 Sb. Through its 6 O, Sb shares faces with 8 Sr, and corners with 6 Ni.", "The gap depends on the magnetic order: on the k-points of the final runs in r²SCAN+U, an order with opposed spins at +10.1 meV per Ni has a gap about 0.3 eV wider than the given order's.", "Occupations of the d shells' natural orbitals, out of 1 for each spin, with U = 2.4 eV on Ni: Ni, majority 1.00 × 2, 0.99, 0.98, 0.68 and minority 1.00 × 3, 0.30, 0.17.", "The electrons with a U may settle in several states, and this is the lowest that a search found in this cell.", "The band gap is indirect, from Γ to the zone-boundary point k = (0.5, 0.5, 0.5). Both edges of the gap belong to the majority spin. The least direct gap within one spin lies at a point near k = (0.49, 0.25, 0.48). Here k is in the reciprocal axes of the conventional cell."]}, "run_times": {"relaxation_and_ground_state": ["The learned potential PET-OMat, first guess at the structure, which DFT may not use (10 atoms): 9 s on 4 vCPUs (Intel Xeon).", "r²SCAN+U single point, 12 runs: from 7 s (10 atoms, 144 k-points, light settings) to 22 s (10 atoms, 300 k-points, spin-polarised) on 4 vCPUs (AMD EPYC), summing to 2.6 min.", "r²SCAN+U single point, 6 runs (spin-polarised): from 8 s (20 atoms, 72 k-points, light settings) to 1.8 min (40 atoms, 128 k-points) on 16 vCPUs, summing to 4.1 min.", "r²SCAN+U search for the lowest filling of the orbitals, 3 runs (10 atoms, spin-polarised, light settings): from 8 s to 24 s (both of those: 3×3×3 k-mesh) on 4 vCPUs (AMD EPYC), summing to 45 s.", "r²SCAN+U relaxation, 2 runs (spin-polarised): 15 s (10 atoms, 300 k-points, 8 steps) and 17 s (20 atoms, 72 k-points, 5 steps) on 16 vCPUs (AMD EPYC).", "r²SCAN+U single point with band energies, 3 runs (10 atoms, 8×8×8 k-mesh, spin-polarised): from 9 s (bands at 15 k-points) to 16 s (bands at 149 k-points) on 16 vCPUs (AMD EPYC), summing to 36 s.", "r²SCAN+U single point with band energies (10 atoms, 5×5×5 k-mesh, bands at 16 k-points, spin-polarised): 11 s on 4 vCPUs (AMD EPYC).", "r²SCAN+U+SOC single point with band energies (10 atoms, 5×5×5 k-mesh, bands at 16 k-points): 11 s on 16 vCPUs (AMD EPYC).", "Together these used 1.7 vCPU-hours."]}}